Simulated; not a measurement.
{"formula": "BaMn2Al9", "space_group": "P6/mmm", "property": "electric field gradients and quadrupole couplings", "method": {"name": "r²SCAN", "program": "dft", "known_error": "In our tests on 74 crystals, none a known magnet or with a U, 83 quadrupole couplings lay typically 10% from the measured ones, but small ones can be far off, and in four salts with nearly degenerate d orbitals Fe's Mössbauer splittings were mostly 1.6 to 3 times too large."}, "notes": ["The gradients are for atoms at rest. Vzz is the tensor's principal value of largest size. A coupling is the size of eQVzz/h, for the isotope's tabulated quadrupole moment Q (Stone, IAEA, INDC(NDS)-0833, 2021). A site's number counts its element's sites in the structure's order.", "The gradients are those of the magnetic state, whose order, uneven filling of the orbitals or slight distortion can give a site a gradient or an asymmetry that the structure's symmetry forbids. Where it makes a site's atoms differ, the largest is given. An NQR line leaves out the hyperfine field of that order, which would split it.", "The remaining notes are on the crystal's structure and ground state.", "r²SCAN can give a metal moments that are too large, or that the real one lacks, and can choose the wrong order."], "caution": "Some of these results are doubtful; see the notes after them.", "structure": {"cell": {"a": 8.122, "c": 3.941}, "sites": [["Ba", "1a", 0, 0, 0], ["Mn", "2c", "1/3", "2/3", 0], ["Al", "3f", 0.5, 0, 0], ["Al", "6m", 0.216, 0.432, 0.5]], "relaxed_in": "r²SCAN", "starting_structure": "a calculated one from the Alexandria database"}, "values": {"sites": {"Ba": {"Vzz_1e21_V_per_m2": -0.99, "asymmetry": 0.0, "isotope": "137Ba", "quadrupole_coupling_size_MHz": 5.63, "highest_NQR_line_MHz": 2.81}, "Mn": {"Vzz_1e21_V_per_m2": 3.05, "asymmetry": 0.0, "isotope": "55Mn", "quadrupole_coupling_size_MHz": 24.4, "highest_NQR_line_MHz": 7.31}, "Al1": {"Vzz_1e21_V_per_m2": -6.37, "asymmetry": 0.24, "Vzz_axis": "at right angles to c (towards a neighbouring Mn)", "isotope": "27Al", "quadrupole_coupling_size_MHz": 22.6, "highest_NQR_line_MHz": 6.69}, "Al2": {"Vzz_1e21_V_per_m2": 1.75, "asymmetry": 0.66, "Vzz_axis": "at right angles to c", "isotope": "27Al", "quadrupole_coupling_size_MHz": 6.21, "highest_NQR_line_MHz": 1.74}}}, "ground_state": {"method": "r²SCAN", "program": "dft", "energy_above_hull_meV_per_atom": 38, "magnetic_order": "ferromagnetic"}, "notes_on_the_results": {"notes": ["By Löwdin's projections, Al1's p orbital along the axis of Vzz holds 0.91 electrons, and the two across it 0.63 each on average; Al2's p orbital along the axis of Vzz holds 0.65 electrons, and the two across it 0.75 each on average. These counts move charge from anions to cations, so they compare only between sites with like neighbours, and to about 0.03 electron. In our tests such counts followed large changes of a gradient, but not always those of about 10%.", "At Ba and Mn, a coarser mesh of k-points may change the gradient by up to a quarter, or by 0.04 × 10²¹ V/m² where it is small."]}, "run_times": {"this_property": ["r²SCAN single point with electric field gradients, 2 runs (12 atoms, spin-polarised): 16 s (468 k-points) and 25 s (1,024 k-points) on 16 vCPUs (AMD EPYC).", "r²SCAN single point (12 atoms, 468 k-points, spin-polarised): 17 s on 16 vCPUs (AMD EPYC).", "Together these used 15 vCPU-minutes."]}}